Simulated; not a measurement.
{"formula": "DyOF", "space_group": "R-3m", "property": "lattice thermal conductivity", "of": {"temperature_K": 300}, "method": {"name": "the phonons' Boltzmann equation with three-phonon, four-phonon and isotope scattering, and wave-like tunnelling between branches, on forces from r²SCAN", "program": "Our DFT code, phono3py 4.13 and FourPhonon 1.3, with our own scripts for the force constants", "known_error": "In our test of r²SCAN near 300 K on 44 crystals that are bonded in three dimensions, it lay typically 13% above single crystals' measured values and 50% above polycrystals', and one in ten was off by a factor of 2."}, "notes": ["The crystal is taken as perfectly ordered, and any mixing of its elements on one kind of site, as in a solid solution, would usually lower the conductivity, and greatly if their masses differ widely.", "The conductivity is a mean over directions, for the perfect lattice as it is at 0 K, whether or not that survives to this temperature.", "The force constants were fitted to the forces in 124 randomly displaced supercells, with Born charges found by perturbation theory in our DFT code with r²SCAN.", "The strongest bonds set the cubic forces' share, which says little of a loosely held atom.", "The carriers' medians are weighted by the heat that each mode carries, and that of the free path needn't be the product of the other two. These medians follow whichever modes still carry the heat, so more scattering can raise them.", "Branches are counted from the lowest at each wavevector.", "The phonons' mesh has 2,025 wavevectors, and a listed mode's share of the heat is that of all its equivalent wavevectors together. The modes nearest Γ also stand for the longer waves that the mesh misses, so their shares, and those of the lowest frequencies, depend on the mesh.", "Tunnelling between branches is in the conductivity, and is left out of the shares of the heat and of the medians.", "The grains' walls are taken to scatter every phonon. The values by axis within one grain have the bulk crystal's tunnelling.", "The 4f levels of Dy, which scatter phonons and hold heat in a real crystal, are left out.", "Wavevectors q are in the reciprocal axes of the conventional cell.", "Our tests of these vibrations against measurement had no crystal with a partly filled 4f shell in the core.", "The remaining notes are on the crystal's structure and ground state.", "Dy is calculated as trivalent, with its 4f electrons held in the core, so their moment and levels are left out. Its PAW file is pslibrary's, regenerated with an added f projector that was set by agreement with VASP.", "The gap in r²SCAN is usually too narrow, but the 4f levels that are left out, above all Pr's and Tb's, can really lie inside a wide gap, and make the real one narrower still."], "structure": {"cell": {"a": 3.789, "c": 18.845}, "sites": [["Dy", "6c", 0, 0, 0.2417], ["O", "6c", 0, 0, 0.1213], ["F", "6c", 0, 0, 0.3696]], "relaxed_in": "r²SCAN", "starting_structure": "a calculated one from the Materials Project"}, "values": {"conductivity_W_per_m_K": 6.9, "conductivity_by_axis_W_per_m_K": {"a": 7.8, "b": 7.8, "c": 5.2}, "isotopically_pure_conductivity_W_per_m_K": 6.9, "conductivity_in_100_nm_grains_W_per_m_K": 4.8, "conductivity_by_axis_within_one_100_nm_grain_W_per_m_K": {"a": 5.4, "b": 5.4, "c": 3.5}, "frequency_below_which_heat_is_carried_in_100_nm_grains_cm-1": {"50%": 95, "90%": 237}, "percent_of_heat_by_the_lowest_three_branches_in_100_nm_grains": 61, "lattice_thermal_diffusivity_mm2_per_s": 2.6, "isochoric_heat_capacity_MJ_per_m3_K": 2.65, "heat_carriers": {"median_free_path_nm": 23, "median_speed_km_per_s": 2.8, "median_lifetime_ps": 8.4, "percent_of_heat_capacity_that_carries_half_the_heat": 1.3}, "frequency_below_which_heat_is_carried_cm-1": {"50%": 69, "90%": 187}, "percent_of_heat_by_frequency_cm-1": {"0 to 50": 37, "50 to 100": 29, "100 to 150": 17, "150 to 200": 8, "200 to 250": 2, "250 to 300": 1, "300 to 350": 2, "over 350": 3}, "percent_of_heat_by_branch": {"1": 23, "2": 25, "3": 24, "4": 7, "5": 9, "6": 3, "7 to 18": 9}, "modes_that_carry_the_most_heat": [{"branch": 3, "at": "q = (1/15, 0, 0)", "equivalent_wavevectors": 6, "frequency_cm-1": 37, "speed_km_per_s": 5.5, "lifetime_ps": 53, "percent_of_heat": 7.1}, {"branch": 1, "at": "q = (1/15, 0, 0)", "equivalent_wavevectors": 6, "frequency_cm-1": 20, "speed_km_per_s": 3.0, "lifetime_ps": 100, "percent_of_heat": 4.2}, {"branch": 2, "at": "q = (1/15, 0, 0)", "equivalent_wavevectors": 6, "frequency_cm-1": 21, "speed_km_per_s": 3.3, "lifetime_ps": 58, "percent_of_heat": 2.7}, {"branch": 3, "at": "q = (1/15, 0, 1/3)", "equivalent_wavevectors": 6, "frequency_cm-1": 52, "speed_km_per_s": 5.5, "lifetime_ps": 24, "percent_of_heat": 2.6}, {"branch": 2, "at": "q = (0, 1/15, 1/3)", "equivalent_wavevectors": 6, "frequency_cm-1": 31, "speed_km_per_s": 3.2, "lifetime_ps": 53, "percent_of_heat": 2.0}, {"branch": 1, "at": "q = (0, 1/15, 1/3)", "equivalent_wavevectors": 6, "frequency_cm-1": 26, "speed_km_per_s": 3.1, "lifetime_ps": 50, "percent_of_heat": 1.7}, {"branch": 3, "at": "q = (0, 1/15, 1/3)", "equivalent_wavevectors": 6, "frequency_cm-1": 46, "speed_km_per_s": 5.0, "lifetime_ps": 18, "percent_of_heat": 1.6}, {"branch": 2, "at": "q = (1/15, 1/15, 1/3)", "equivalent_wavevectors": 12, "frequency_cm-1": 40, "speed_km_per_s": 3.3, "lifetime_ps": 25, "percent_of_heat": 1.6}], "heat_capacity_weighted_anharmonic_linewidth_percent_of_frequency": 2.7, "cubic_forces_at_classical_thermal_displacements_percent_of_harmonic": 15, "four_phonon_percent_of_heat_carrying_phonons_scattering": 5, "tunnelling_percent_of_conductivity": 4}, "ground_state": {"method": "r²SCAN", "program": "our DFT code", "energy_above_hull_meV_per_atom": 0, "magnetic_order_without_4f_moments": "none"}, "notes_on_the_results": {"notes": ["The conductivity would be 5% higher without four-phonon scattering, and unchanged in the relaxation-time approximation.", "Our own correction for the longest sound waves, which phono3py's mesh samples poorly, gives 11% of the conductivity.", "Tunnelling isn't calculated again for the mean values without four-phonon scattering, with one isotope of each element and in grains, but is held at 0.31 W/(m K).", "By the fitted force constants, the lowest optical mode at Γ is 104 cm⁻¹, moving the atoms mostly perpendicular to c, with 97% of its kinetic energy on Dy; and the lowest mode of the waves that double the cell, at q = (0, 0, 3/2), is 60 cm⁻¹, moving the atoms mostly perpendicular to c, with 92% of its kinetic energy on Dy.", "A separate calculation of its harmonic spectrum, by frozen waves, found no imaginary mode at its own wavevectors."]}, "run_times": {"this_property": ["Drawing of randomly displaced supercells: 1 s on 4 vCPUs (Intel Xeon).", "Our DFT code, r²SCAN single point, 128 runs: from 5 s (24 atoms, 8 k-points) to 20 s (30 atoms, 16 k-points) on 4 vCPUs (AMD EPYC), summing to 24 min.", "Our DFT code, r²SCAN DFPT permittivity and Born charges with their ground state (6 atoms, 108 k-points): 25 s on 4 vCPUs (AMD EPYC).", "phono3py and FourPhonon, phonon Boltzmann transport with three-phonon scattering and randomly sampled four-phonon processes, after a fit of force constants to given forces (6 atoms, 2,025 three-phonon q-points): 2.8 min on 16 vCPUs (AMD EPYC).", "Together these used 2.3 vCPU-hours."]}}